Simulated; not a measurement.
{"formula": "MgAuZn", "space_group": "P6_3/mmc", "property": "Mössbauer parameters", "of": {"nucleus": "197Au"}, "method": {"name": "r²SCAN", "program": "dft", "known_error": "Those of linear gold(I) were 11 to 38% too small, and those of square-planar gold(III) up to 1.9 mm/s off, most of all where the measured one is near zero."}, "notes": ["Spin–orbit coupling is left out, which can move the gradients at and beside Au. In our tests it moved some heavy elements' by next to nothing, and Bi's in Bi₂Se₃ by over half.", "The line was fitted to shifts from −1.47 to +2.45 mm/s, so one outside that range may be further off."], "values": {"sites": {"Au": {"isomer_shift_mm_per_s": null, "quadrupole_splitting_mm_per_s": 2.12, "Vzz_1e21_V_per_m2": 20.0, "asymmetry": 0, "Vzz_axis": "along c"}}}, "structure": {"cell": {"a": 4.463, "c": 5.903}, "sites": [["Mg", "2a", 0, 0, 0], ["Au", "2c", "1/3", "2/3", 0.25], ["Zn", "2d", "1/3", "2/3", 0.75]], "relaxed_in": "r²SCAN", "starting_structure": "a calculated one from the Alexandria database"}, "ground_state": {"method": "r²SCAN", "program": "dft", "energy_above_hull_meV_per_atom": 0, "magnetic_order": "none"}, "notes_on_the_results": {"notes": ["The parameters are for atoms at rest. Velocities are for the γ ray of 77.3 keV. The splitting has the sign of eQVzz, for the ground level's tabulated quadrupole moment Q of +547 mb (Stone, IAEA, INDC(NDS)-0833, 2021).", "At Au the isomer shift comes out as +4.89 mm/s.", "By Löwdin's projections in the DFT code, Au's d orbitals hold 9.80 electrons, and dxy + dx²−y² − (dxz + dyz)/2 − dz² is −0.03, with z along the axis of Vzz. These counts move charge from anions to cations, so they compare only between sites with like neighbours, and to about 0.03 electron. A positive imbalance makes Vzz more positive, but uneven p orbitals, which aren't counted, often outweigh it.", "The isomer shift is against a source in Pt, from the density at the nucleus by a straight line that is fitted to the measured shifts of 12 sites. It misses those by nearly a fifth of their range, so the shift isn't given as a value."]}, "run_times": {"this_property": ["r²SCAN single point with electric field gradients (6 atoms, 4,536 k-points): 27 s on 4 vCPUs (Intel Xeon).", "r²SCAN single point with electric field gradients on a coarser k-mesh as a check (6 atoms, 2,156 k-points): 23 s on 4 vCPUs (Intel Xeon).", "r²SCAN single point (6 atoms, 1,089 k-points): 16 s on 4 vCPUs (Intel Xeon).", "Together these used 4.4 vCPU-minutes."]}}